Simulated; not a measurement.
{"formula": "C4H6Cl4N2Zr", "space_group": "P2_1/c", "property": "orbital make-up of the electronic states", "method": {"name": "r²SCAN+rVV10, with Löwdin's projections of the states", "program": "our DFT code", "known_error": "In our tests on 61 crystals, our DFT code and VASP agreed within 0.05 eV on a centre and 1 point on a share nine times in ten, but another choice of orbitals often changes a share by 10 to 60% of itself, and typically moves a centre by 0.1 eV, or by 0.3 for an early metal's d and 0.7 for a metal's p."}, "notes": ["Our DFT code projects the states on free atoms' orbitals, made orthogonal by Löwdin's method, and our own script averages over energy, so counts and shares are approximate.", "A shell's centre is the mean energy of the middle 80% of its filled states, over all its element's atoms, and its marks are the means around their 10% and 90% points. Its count includes its share of the bonds, so a formally empty shell has one too.", "What a shell has below the lowest energy that is counted, as in the 2s bands of N, O and F, is left out, so its count can be short.", "Energies are from the valence-band top, and states are counted down to −12 eV. A shell may have gaps between its marks, so its centre is a mean and needn't be a level. Weight in a distant band can pull a mark far out, and the centre too.", "The shares of the highest filled and the lowest empty state are means over any states that are degenerate with them. Those within 0.3 eV can differ, since a flatter band nearby can outweigh that state.", "The rest of the states lies in shells that aren't named, such as most elements' outer s, or in no orbital, as between the atoms. Most metals' empty p shells aren't projected on, so their neighbours' counts and shares take in part of that weight.", "The remaining notes are on the crystal's structure and ground state.", "In a crystal of molecules, the gap in r²SCAN+rVV10 was typically 35 to 45% narrower than by G₀W₀ in our tests."], "structure": {"cell": {"a": 5.922, "b": 13.618, "c": 12.838, "beta": 95.96}, "sites": [["Zr", "4e", 0.0701, 0.1328, 0.2476], ["C", "4e", 0.3507, 0.6429, 0.5855], ["C", "4e", 0.377, 0.1023, 0.593], ["C", "4e", 0.4608, 0.5326, 0.8616], ["C", "4e", 0.477, 0.2085, 0.8687], ["N", "4e", 0.33, 0.0239, 0.3264], ["N", "4e", 0.3385, 0.2394, 0.3308], ["H", "4e", 0.2104, 0.6411, 0.6343], ["H", "4e", 0.2148, 0.0656, 0.5723], ["H", "4e", 0.3545, 0.1612, 0.6485], ["H", "4e", 0.422, 0.5694, 0.5801], ["H", "4e", 0.2886, 0.6689, 0.5073], ["H", "4e", 0.4377, 0.134, 0.5229], ["Cl", "4e", 0.0917, 0.6323, 0.085], ["Cl", "4e", 0.1448, 0.7287, 0.8211], ["Cl", "4e", 0.1517, 0.4969, 0.3217], ["Cl", "4e", 0.3102, 0.1335, 0.1065]], "relaxed_in": "r²SCAN+rVV10", "starting_structure": "a measured one from the Crystallography Open Database"}, "values": {"filled_shells": {"Zr 4d": {"electrons_per_atom": 2.0, "centre_eV": -2.24, "lower_mark_eV": -4.9, "upper_mark_eV": -1.1}, "C 2p": {"electrons_per_atom": 2.7, "centre_eV": -4.36, "lower_mark_eV": -6.2, "upper_mark_eV": -2.0}, "N 2p": {"electrons_per_atom": 3.6, "centre_eV": -3.36, "lower_mark_eV": -5.6, "upper_mark_eV": -1.7}, "H 1s": {"electrons_per_atom": 0.6, "centre_eV": -4.45, "lower_mark_eV": -6.5, "upper_mark_eV": -2.1}, "Cl 3p": {"electrons_per_atom": 5.4, "centre_eV": -1.02, "lower_mark_eV": -2.1, "upper_mark_eV": -0.2}}, "shares_within_0.3_eV_of_the_valence_band_top_percent": {"Cl 3p": 97, "C 2p": 1, "Zr 4d": 1, "N 2p": 1, "the rest": 1}, "shares_within_0.3_eV_of_the_conduction_band_bottom_percent": {"Zr 4d": 66, "Cl 3p": 14, "C 2p": 12, "N 2p": 2, "H 1s": 2, "the rest": 3}, "shares_of_the_highest_filled_state_percent": {"Cl 3p": 97, "C 2p": 1, "N 2p": 1, "Zr 4d": 1, "the rest": 1}, "shares_of_the_lowest_empty_state_percent": {"Zr 4d": 64, "C 2p": 14, "Cl 3p": 12, "H 1s": 3, "N 2p": 3, "the rest": 4}}, "ground_state": {"method": "r²SCAN+rVV10", "program": "our DFT code", "energy_above_hull_meV_per_atom": 209, "magnetic_order": "none"}, "notes_on_the_results": {"notes": ["The remaining notes are on the crystal's structure and ground state.", "Its volume ends 8% smaller than in the measured structure from which it began. The calculation leaves out thermal and zero-point expansion."]}, "run_times": {"this_property": ["Our DFT code, r²SCAN+rVV10 single point with density of states (68 atoms, 45 k-points, 200-point k-mesh for the density of states): 2.1 min on 16 vCPUs (AMD EPYC)."]}}